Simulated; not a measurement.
{"formula": "FeBO3", "space_group": "R-3c", "property": "the optical frequencies, with the atoms that move in each", "method": {"name": "lattice dynamics at Γ, starting from the crystal as relaxed in HSEsol", "program": "our DFT code", "run_in": "HSEsol", "as_run": ["Our DFT code calculated the vibrations at Γ by perturbation theory in HSEsol, for the relaxed crystal, in its magnetic order. The force constants come from a coarser k-mesh than usual, on which soft polar vibrations come out too soft."], "in_general": "The harmonic frequencies at the zone centre of the primitive cell are calculated in the ground state's own method and magnetic order, for a metal or an insulator. They leave out the longitudinal shift, anharmonicity and the rest of the zone, so they can't show that a crystal is stable. Against 15 or more crystals' measurements, r²SCAN's and HSE06's highest frequency was typically 2 or 3% off, more if soft. Our DFT code gives the force constants, or VASP the forces on displaced atoms, from which our own scripts take them. The scripts impose the crystal's symmetry and the acoustic sum rule, and find the modes."}, "notes": ["Our DFT code calculated the vibrations at Γ by perturbation theory in HSEsol, for the relaxed crystal, in its magnetic order. The force constants come from a coarser k-mesh than usual, on which soft polar vibrations come out too soft."], "values": {"lowest_optical_vibration_at_Γ_in_cm⁻¹": 224, "highest_vibration_at_Γ_without_the_longitudinal_shift_in_cm⁻¹": 1261}, "structure": {"cell": {"a": 4.591, "c": 14.35}, "sites": [["Fe", "6b", 0, 0, 0], ["B", "6a", 0, 0, 0.25], ["O", "18e", 0.2986, 0, 0.25]], "relaxed_in": "HSEsol", "starting_structure": "a measured one from the Crystallography Open Database"}, "notes_on_the_results": {"notes": ["Optical vibrations at Γ in cm⁻¹, each with the element that has the largest share of its kinetic energy: 224 (×2, 69% Fe), 235 (49% O), 274 (×2, 51% O), 277 (×2, 86% O), 335 (100% Fe), 349 (×2, 62% O), 367 (79% O), 397 (×2, 98% O), 407 (86% O), 517 (73% O), 643 (×2, 92% O), 660 (×2, 91% O), 689 (76% B), 742 (52% B), 947 (100% O), 953 (100% O), 1243 (×2, 75% B), 1261 (×2, 76% B). In a polar crystal these are the transverse frequencies.", "Each element's frequency in cm⁻¹, if one of its atoms moved in every primitive cell, all in step, with the other atoms held, as a root mean square over sites and directions: Fe 254, B 972 and O 599. The root mean square of all the frequencies at Γ, with the three acoustic ones as zero, is 646 cm⁻¹."]}, "run_times": {"this_calculation": ["Our DFT code, HSEsol DFPT Γ-point phonons with their ground state (10 atoms, 4×4×4 k-mesh, spin-polarised): 20 min on 16 vCPUs (Intel Xeon)."]}}